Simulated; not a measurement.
{"material": "Pb(001) on Y₂SiO₅(001) (X2 oxyorthosilicate structure)", "family": "metal films on oxides and halides", "design": {"metal": "Pb(001)", "substrate": "Y2SiO5(001)"}, "interface": "Pb(001) on Y₂SiO₅(001) (X2 oxyorthosilicate structure)", "metal_structure": "fcc", "model": "A clean film on a clean face, at 0 K. It is strained to a common cell with at least six of its atoms to a layer, and never to a smaller one or a multiple of that, even where the two lattices match, so it usually meets the face at many different sites. The work of adhesion is the work to part them, or twice the metal's surface energy if that is less. The contact angle follows from it by the Young–Dupré equation.", "method": "r²SCAN+rVV10 with PAW at 450 eV, in the DFT code. The learned potential PET-MAD searched for the face's reconstruction and the film's placing, and DFT relaxed the lowest that it found, with the ceramic's lower half held and the film's outer layers rigid. There is no dipole correction. Each material's crystal and surface energy, and an insulator's band edges, were calculated once beforehand, and aren't among this design's timed runs.", "check_against_measurements": {"summary": "The work of adhesion was compared with published wetting, mostly read at second hand (Harding 1970, Ogino 1973, Li 1992, Gladkikh 2015, and others). Nearly all is of liquid drops, whose works were divided by 0.78, the median ratio of the liquids' measured tensions to the calculated surface energies. On 46 pairs, changes were 0.73 J/m² off, against 0.84 for predicting none, but changes of substrate alone were no better than predicting none, and Fe, Co and Ni on silica came out about 1 J/m² too low. So the least change is supported only for a change of metal. A single contact angle, fitted to all pairs, does better, at 0.60. Pairs that reacted in the laboratory were left out, though some are allowed here, such as Ti on MgO. The angle was not scored, and the height and the barrier are unchecked. Three pairs that were found later, on Y₂O₃ and BaTiO₃, were missed by 0.4 to 0.6 J/m², and leave those figures nearly as they are. Only 16 of the listed crystals were compared, so the rest are unchecked, as are films of Sb, Bi and compounds.", "properties": {"work of adhesion": {"bar": "missed, with an error in a change of 0.73 J/m² where at most 0.45 was allowed, and 73% of signs right where 80% were needed", "least_change_taken_as_resolved": "0.8 J/m²"}}, "failed": {"a work of adhesion's change between two substrates": "an error in a change of 0.68 J/m², against a bar of 0.45 and 0.60 for predicting no change"}}, "work_of_adhesion_J_per_m2": 0.51, "work_to_part_J_per_m2": 0.51, "work_to_part_before_sides_relax_J_per_m2": 0.67, "work_to_part_by_PET_MAD_J_per_m2": 0.33, "given_back_as_sides_relax_J_per_m2": {"film": 0.1, "ceramic": 0.06}, "contact_angle_degrees": 85, "metal_surface_energy_J_per_m2": 0.47, "ceramic_surface_energy_mean_of_both_faces_J_per_m2": 1.57, "first_layer_above_highest_ceramic_atom_angstrom": 2.55, "first_layer_to_nearest_ceramic_atom": {"Pb–Y": {"least_angstrom": 3.29, "mean_angstrom": 3.81, "film_atoms": 12, "film_atoms_near_the_least": 5, "near_means_within_angstrom": 0.35}, "Pb–O": {"least_angstrom": 2.3, "mean_angstrom": 3.34, "film_atoms": 12, "film_atoms_near_the_least": 1, "near_means_within_angstrom": 0.35}, "Pb–Si": {"least_angstrom": 3.51, "mean_angstrom": 4.57, "film_atoms": 12, "film_atoms_near_the_least": 1, "near_means_within_angstrom": 0.35}}, "in_the_top_angstrom_of_a_cell_of_the_bare_face": "4 O and 1 Y", "area_angstrom2": 144.6, "film_principal_strains": [0.0532, -0.0677], "angle_as_laid_between_film_shortest_in_plane_bond_and_face_shortest_repeat_degrees": 40.7, "k_mesh": [3, 2, 1], "electron_barrier_with_HSE06_edges_eV": 3.39, "ceramic_HSE06_gap_on_its_mesh_eV": 6.59, "barrier_range_over_the_middle_atoms_eV": 0.72, "barrier_definition": "The bulk's HSE06 conduction edge, lined up on the electrostatic potential at the slab's middle atoms, less the slab's r²SCAN+rVV10 Fermi level. The range is the span of those atoms' line-ups. That span is between single sites of a thin, relaxed slab, and isn't the mean's error. In 173 test designs the innermost atoms alone moved the mean by at most about 0.25 eV.", "bulk_HSE06_and_r2SCAN_edges_seconds_on_16_CPUs": 223, "crystals": ["Y₂SiO₅ is indexed in C2/c, with a = 14.403 Å, b = 6.693 Å, c = 10.373 Å, β = 122.2°, as DFT relaxed it. It started from the Crystallography Open Database's entry 1542007, which PET-MAD relaxed first."], "structure_relaxed_by_PET_MAD": {"cell_angstrom": [[-5.12, -6.069, 0.0], [13.582, -12.139, 0.0], [0.0, 0.0, 28.934]], "elements": ["Y", "Y", "Y", "O", "O", "O", "O", "O", "O", "O", "O", "O", "Y", "Y", "Y", "O", "O", "O", "O", "O", "O", "Si", "Si", "Si", "Si", "Si", "Si", "O", "O", "O", "O", "O", "O", "Y", "Y", "Y", "O", "O", "O", "O", "O", "O", "O", "O", "O", "Y", "Y", "Y", "Y", "Y", "Y", "O", "O", "O", "O", "O", "O", "O", "O", "O", "Y", "Y", "Y", "O", "O", "O", "O", "O", "O", "Si", "Si", "Si", "Si", "Si", "Si", "O", "O", "O", "O", "O", "O", "Y", "Y", "Y", "O", "O", "O", "O", "O", "O", "O", "O", "O", "Y", "Y", "Y", "Pb", "Pb", "Pb", "Pb", "Pb", "Pb", "Pb", "Pb", "Pb", "Pb", "Pb", "Pb", "Pb", "Pb", "Pb", "Pb", "Pb", "Pb", "Pb", "Pb", "Pb", "Pb", "Pb", "Pb", "Pb", "Pb", "Pb", "Pb", "Pb", "Pb", "Pb", "Pb", "Pb", "Pb", "Pb", "Pb", "Pb", "Pb", "Pb", "Pb", "Pb", "Pb", "Pb", "Pb", "Pb", "Pb", "Pb", "Pb"], "positions_angstrom": [[-3.881, -7.128, 5.669], [6.88, -13.198, 5.669], [4.06, -7.128, 5.669], [1.814, -6.316, 5.5], [12.575, -12.386, 5.5], [4.635, -12.386, 5.5], [2.164, -2.97, 5.752], [7.805, -15.109, 5.752], [4.985, -9.04, 5.752], [4.792, -5.138, 6.25], [-3.149, -5.138, 6.25], [7.612, -11.208, 6.25], [3.616, -10.495, 6.514], [0.795, -4.426, 6.514], [11.556, -10.495, 6.514], [-0.164, -7.99, 6.462], [10.597, -14.059, 6.462], [7.777, -7.99, 6.462], [2.528, -8.464, 6.711], [-0.293, -2.395, 6.711], [5.348, -14.534, 6.711], [1.278, -7.388, 6.63], [12.039, -13.457, 6.63], [4.098, -13.457, 6.63], [5.435, -5.522, 7.696], [-2.506, -5.522, 7.696], [8.255, -11.592, 7.696], [-2.897, -7.14, 7.769], [7.864, -13.209, 7.769], [5.044, -7.14, 7.769], [1.891, -11.301, 7.824], [-0.93, -5.231, 7.824], [9.832, -11.301, 7.824], [-1.562, -9.077, 7.683], [9.199, -15.147, 7.683], [6.379, -9.077, 7.683], [1.5, -6.542, 8.027], [12.261, -12.612, 8.027], [4.32, -12.612, 8.027], [4.325, -9.806, 8.432], [1.505, -3.737, 8.432], [7.146, -15.876, 8.432], [4.541, -4.798, 8.832], [-3.4, -4.798, 8.832], [7.361, -10.867, 8.832], [3.204, -7.774, 9.018], [0.383, -1.705, 9.018], [6.024, -13.844, 9.018], [3.301, -11.326, 9.635], [0.482, -5.26, 9.636], [11.247, -11.318, 9.635], [-0.947, -8.352, 9.745], [9.814, -14.436, 9.741], [6.982, -8.366, 9.744], [2.146, -9.321, 10.278], [-0.66, -3.248, 10.31], [10.11, -9.333, 10.279], [2.22, -6.433, 10.595], [13.017, -12.483, 10.574], [5.012, -12.55, 10.62], [0.095, -10.09, 10.996], [-2.737, -4.004, 10.946], [8.04, -10.071, 11.001], [1.788, -1.799, 10.898], [7.425, -13.939, 10.881], [4.586, -7.86, 10.888], [6.548, -5.975, 10.87], [-1.371, -5.97, 10.91], [9.392, -12.054, 10.881], [-1.743, -7.588, 10.924], [9.011, -13.668, 10.921], [6.177, -7.596, 10.916], [5.226, -11.78, 12.046], [2.386, -5.708, 12.042], [13.197, -11.771, 12.032], [3.956, -10.726, 12.026], [1.097, -4.676, 12.024], [11.918, -10.73, 12.034], [3.797, -5.065, 12.342], [-4.086, -5.063, 12.298], [6.651, -11.156, 12.273], [2.907, -8.732, 12.215], [0.138, -2.645, 12.218], [5.748, -14.797, 12.212], [-0.985, -8.053, 12.299], [9.774, -14.13, 12.296], [6.932, -8.037, 12.293], [1.439, -10.148, 12.908], [-1.414, -4.056, 12.972], [9.421, -10.146, 12.918], [1.873, -6.832, 13.134], [12.684, -12.928, 13.092], [4.704, -12.896, 13.153], [2.398, -12.081, 13.017], [-0.392, -6.065, 13.072], [10.362, -12.078, 13.011], [6.95, -18.349, 15.942], [7.91, -14.64, 15.797], [3.737, -17.237, 15.895], [10.209, -19.046, 15.583], [5.95, -21.884, 14.968], [12.112, -23.779, 15.361], [13.077, -20.669, 15.496], [9.119, -22.541, 15.904], [15.132, -24.956, 16.079], [16.238, -21.362, 15.834], [18.373, -25.78, 15.76], [14.252, -28.369, 15.702], [4.768, -19.582, 18.213], [5.845, -16.011, 18.202], [6.802, -12.473, 18.216], [7.901, -20.552, 18.174], [8.996, -16.914, 18.077], [10.02, -25.059, 17.935], [11.1, -21.263, 18.097], [12.108, -17.908, 18.042], [13.087, -26.145, 18.234], [14.102, -22.588, 18.147], [16.261, -27.184, 18.237], [17.287, -23.517, 18.197], [6.889, -18.258, 20.957], [7.89, -14.718, 20.957], [3.772, -17.247, 20.957], [10.006, -19.27, 20.957], [5.887, -21.799, 20.957], [12.121, -23.822, 20.957], [13.123, -20.281, 20.957], [9.004, -22.81, 20.957], [15.238, -24.834, 20.957], [16.24, -21.293, 20.957], [18.355, -25.845, 20.957], [14.236, -28.374, 20.957], [4.829, -19.523, 23.434], [5.831, -15.982, 23.434], [6.833, -12.442, 23.434], [7.946, -20.534, 23.434], [8.948, -16.994, 23.434], [10.062, -25.086, 23.434], [11.063, -21.546, 23.434], [12.065, -18.005, 23.434], [13.178, -26.098, 23.434], [14.18, -22.557, 23.434], [16.296, -27.11, 23.434], [17.297, -23.569, 23.434]]}, "structure_relaxed_by_DFT": {"cell_angstrom": [[-5.12, -6.069, 0.0], [13.582, -12.139, 0.0], [0.0, 0.0, 28.934]], "elements": ["Y", "Y", "Y", "O", "O", "O", "O", "O", "O", "O", "O", "O", "Y", "Y", "Y", "O", "O", "O", "O", "O", "O", "Si", "Si", "Si", "Si", "Si", "Si", "O", "O", "O", "O", "O", "O", "Y", "Y", "Y", "O", "O", "O", "O", "O", "O", "O", "O", "O", "Y", "Y", "Y", "Y", "Y", "Y", "O", "O", "O", "O", "O", "O", "O", "O", "O", "Y", "Y", "Y", "O", "O", "O", "O", "O", "O", "Si", "Si", "Si", "Si", "Si", "Si", "O", "O", "O", "O", "O", "O", "Y", "Y", "Y", "O", "O", "O", "O", "O", "O", "O", "O", "O", "Y", "Y", "Y", "Pb", "Pb", "Pb", "Pb", "Pb", "Pb", "Pb", "Pb", "Pb", "Pb", "Pb", "Pb", "Pb", "Pb", "Pb", "Pb", "Pb", "Pb", "Pb", "Pb", "Pb", "Pb", "Pb", "Pb", "Pb", "Pb", "Pb", "Pb", "Pb", "Pb", "Pb", "Pb", "Pb", "Pb", "Pb", "Pb", "Pb", "Pb", "Pb", "Pb", "Pb", "Pb", "Pb", "Pb", "Pb", "Pb", "Pb", "Pb"], "positions_angstrom": [[-3.881, -7.128, 5.669], [6.88, -13.198, 5.669], [4.06, -7.128, 5.669], [1.814, -6.316, 5.5], [12.575, -12.386, 5.5], [4.635, -12.386, 5.5], [2.164, -2.97, 5.752], [7.805, -15.109, 5.752], [4.985, -9.04, 5.752], [4.792, -5.138, 6.25], [-3.149, -5.138, 6.25], [7.612, -11.208, 6.25], [3.616, -10.495, 6.514], [0.795, -4.426, 6.514], [11.556, -10.495, 6.514], [-0.164, -7.99, 6.462], [10.597, -14.059, 6.462], [7.777, -7.99, 6.462], [2.528, -8.464, 6.711], [-0.293, -2.395, 6.711], [5.348, -14.534, 6.711], [1.278, -7.388, 6.63], [12.039, -13.457, 6.63], [4.098, -13.457, 6.63], [5.435, -5.522, 7.696], [-2.506, -5.522, 7.696], [8.255, -11.592, 7.696], [-2.897, -7.14, 7.769], [7.864, -13.209, 7.769], [5.044, -7.14, 7.769], [1.891, -11.301, 7.824], [-0.93, -5.231, 7.824], [9.832, -11.301, 7.824], [-1.562, -9.077, 7.683], [9.199, -15.147, 7.683], [6.379, -9.077, 7.683], [1.5, -6.542, 8.027], [12.261, -12.612, 8.027], [4.32, -12.612, 8.027], [4.325, -9.806, 8.432], [1.505, -3.737, 8.432], [7.146, -15.876, 8.432], [4.541, -4.798, 8.832], [-3.4, -4.798, 8.832], [7.361, -10.867, 8.832], [3.204, -7.774, 9.018], [0.383, -1.705, 9.018], [6.024, -13.844, 9.018], [3.297, -11.325, 9.636], [0.475, -5.26, 9.636], [11.244, -11.313, 9.638], [-0.946, -8.346, 9.728], [9.818, -14.434, 9.732], [6.982, -8.369, 9.736], [2.149, -9.323, 10.265], [-0.661, -3.243, 10.305], [10.112, -9.333, 10.266], [2.208, -6.447, 10.583], [13.034, -12.462, 10.56], [5.014, -12.558, 10.613], [0.099, -10.082, 10.992], [-2.732, -4.001, 10.939], [8.04, -10.068, 11.002], [1.791, -1.806, 10.89], [7.434, -13.946, 10.875], [4.587, -7.864, 10.876], [6.548, -5.979, 10.857], [-1.377, -5.969, 10.899], [9.392, -12.052, 10.874], [-1.74, -7.587, 10.911], [9.02, -13.667, 10.916], [6.178, -7.598, 10.908], [5.223, -11.781, 12.038], [2.384, -5.712, 12.024], [13.202, -11.763, 12.028], [3.953, -10.73, 11.998], [1.096, -4.681, 12.003], [11.918, -10.726, 12.021], [3.8, -5.077, 12.314], [-4.084, -5.046, 12.308], [6.65, -11.16, 12.268], [2.912, -8.735, 12.209], [0.145, -2.645, 12.218], [5.749, -14.788, 12.202], [-0.975, -8.056, 12.279], [9.792, -14.126, 12.287], [6.932, -8.04, 12.286], [1.446, -10.156, 12.876], [-1.396, -4.066, 12.957], [9.43, -10.143, 12.892], [1.878, -6.834, 13.123], [12.69, -12.934, 13.071], [4.702, -12.896, 13.144], [2.394, -12.085, 13.008], [-0.383, -6.081, 13.067], [10.368, -12.074, 13.01], [6.96, -18.32, 15.974], [7.898, -14.639, 15.818], [3.759, -17.278, 15.9], [10.224, -19.049, 15.641], [5.876, -21.948, 14.903], [12.074, -23.828, 15.312], [13.075, -20.689, 15.551], [9.07, -22.598, 15.918], [15.06, -25.037, 16.06], [16.266, -21.23, 15.835], [18.331, -25.807, 15.781], [14.256, -28.363, 15.646], [4.772, -19.547, 18.21], [5.834, -16.001, 18.179], [6.783, -12.461, 18.178], [7.886, -20.572, 18.124], [9.001, -16.84, 18.078], [10.044, -24.956, 17.941], [11.089, -21.276, 18.078], [12.07, -17.941, 18.065], [13.071, -26.18, 18.22], [14.09, -22.612, 18.054], [16.243, -27.235, 18.197], [17.257, -23.529, 18.072], [6.89, -18.256, 20.853], [7.892, -14.715, 20.853], [3.773, -17.244, 20.853], [10.007, -19.267, 20.853], [5.888, -21.796, 20.853], [12.122, -23.82, 20.853], [13.124, -20.279, 20.853], [9.006, -22.808, 20.853], [15.239, -24.831, 20.853], [16.241, -21.291, 20.853], [18.356, -25.843, 20.853], [14.238, -28.372, 20.853], [4.831, -19.52, 23.33], [5.832, -15.98, 23.33], [6.834, -12.439, 23.33], [7.948, -20.532, 23.33], [8.95, -16.991, 23.33], [10.063, -25.084, 23.33], [11.065, -21.544, 23.33], [12.066, -18.003, 23.33], [13.18, -26.096, 23.33], [14.182, -22.555, 23.33], [16.297, -27.107, 23.33], [17.299, -23.567, 23.33]]}, "run_times": ["search of a film's placings with PET-MAD (144 atoms): 186 s on 16 vCPUs (AMD EPYC).", "r²SCAN+rVV10 relaxation of a slab, 5 runs (48 to 144 atoms): 34 to 426 s each on 16 vCPUs (AMD EPYC, Intel Xeon).", "r²SCAN+rVV10 levels of a slab (144 atoms): 149 s on 16 vCPUs (Intel Xeon)."]}